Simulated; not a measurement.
{"formula": "Ba2CaPd4Sb3", "space_group": "P-4m2", "property": "electric field gradients and quadrupole couplings", "method": {"name": "r²SCAN+rVV10", "program": "our DFT code", "known_error": "In our tests on 74 crystals, 83 quadrupole couplings of various elements lay typically 10% from the measured ones, and within 25% four times in five, though small ones can be far off."}, "notes": ["The gradients are for atoms at rest. Vzz is the tensor's principal value of largest size. A coupling is the size of eQVzz/h, for the isotope's tabulated quadrupole moment Q (Stone, IAEA, INDC(NDS)-0833, 2021). A site's number counts its element's sites in the structure's order.", "Spin–orbit coupling is left out, which can move the gradients at and beside Sb. In our tests it moved some heavy elements' by next to nothing, and Bi's in Bi₂Se₃ by over half."], "caution": "Some of these results are doubtful; see the notes after them.", "values": {"sites": {"Ba": {"Vzz_1e21_V_per_m2": -4.61, "asymmetry": 0.97, "isotope": "137Ba", "quadrupole_coupling_size_MHz": 26.3, "highest_NQR_line_MHz": 15.1}, "Ca": {"Vzz_1e21_V_per_m2": 4.01, "asymmetry": 0.0, "isotope": "43Ca", "quadrupole_coupling_size_MHz": 3.95, "highest_NQR_line_MHz": 0.847}, "Pd1": {"Vzz_1e21_V_per_m2": 3.18, "asymmetry": 0.0, "isotope": "105Pd", "quadrupole_coupling_size_MHz": 50.8, "highest_NQR_line_MHz": 15.2}, "Pd2": {"Vzz_1e21_V_per_m2": 1.6, "asymmetry": 0.0, "isotope": "105Pd", "quadrupole_coupling_size_MHz": 25.5, "highest_NQR_line_MHz": 7.66}, "Pd3": {"Vzz_1e21_V_per_m2": 18.4, "asymmetry": 0.23, "isotope": "105Pd", "quadrupole_coupling_size_MHz": 294, "highest_NQR_line_MHz": 87.4}, "Sb1": {"Vzz_1e21_V_per_m2": 5.47, "asymmetry": 0.0, "Vzz_axis": "along c", "isotope": "121Sb", "quadrupole_coupling_size_MHz": 71.9, "highest_NQR_line_MHz": 21.6}, "Sb2": {"Vzz_1e21_V_per_m2": -4.96, "asymmetry": 0.19, "Vzz_axis": "at right angles to c", "isotope": "121Sb", "quadrupole_coupling_size_MHz": 65.2, "highest_NQR_line_MHz": 19.4}}}, "structure": {"cell": {"a": 4.704, "c": 11.11}, "sites": [["Ba", "2g", 0, 0.5, 0.2665], ["Ca", "1a", 0, 0, 0], ["Pd", "1c", 0.5, 0.5, 0.5], ["Pd", "1d", 0, 0, 0.5], ["Pd", "2g", 0, 0.5, 0.8604], ["Sb", "1b", 0.5, 0.5, 0], ["Sb", "2g", 0, 0.5, 0.6205]], "relaxed_in": "r²SCAN+rVV10", "starting_structure": "a calculated one from the Alexandria database"}, "ground_state": {"method": "r²SCAN+rVV10", "program": "our DFT code", "energy_above_hull_meV_per_atom": 21, "magnetic_order": "none"}, "notes_on_the_results": {"notes": ["By Löwdin's projections, Sb1's p orbital along the axis of Vzz holds 1.21 electrons, and the two across it 1.29 each on average; Sb2's p orbital along the axis of Vzz holds 1.21 electrons, and the two across it 1.16 each on average. These counts move charge from anions to cations, so they compare only between sites with like neighbours, and to about 0.03 electron. In our tests an imbalance of under 0.2 electron followed the gradient poorly.", "The gradient at Pd1, Pd2 and Pd3 is what is left of large parts that cancel. In our repeats of gradients over 0.3 × 10²¹ V/m² that passed our other checks, our DFT code's and VASP's sizes differed by over a quarter at 3 of 36 sites of Pd and 12 of 55 of Pt.", "At Ba, Ca, Pd1, Pd2 and Pd3, a coarser mesh of k-points may change the gradient by up to a quarter, or by 0.04 × 10²¹ V/m² where it is small.", "Where the asymmetry is near 1, Vzz's sign and axis say little."]}, "run_times": {"this_property": ["Our DFT code, r²SCAN+rVV10 single point with electric field gradients, 2 runs (10 atoms): 19 s (768 k-points) and 37 s (1,620 k-points) on 16 vCPUs (AMD EPYC).", "Our DFT code, r²SCAN+rVV10 single point (10 atoms, 384 k-points): 68 s on 4 vCPUs (AMD EPYC).", "Together these used 19 vCPU-minutes."]}}